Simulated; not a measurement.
{"material": "Pnma LaLuO₃(100) on Im-3m Ta(110)", "what": "A dielectric film's permittivity, and the inverse capacitance of its ideal interface, calculated in r²SCAN+rVV10", "check_against_measurements": "The interface capacitance from this method failed its check against measurements, so it is only an ideal, abrupt interface's and shouldn't be taken for a real device's. On six measured capacitors it did worse than guessing, being about 60 m²/F too low for two of amorphous Al₂O₃, for which sapphire stood in, and from 7 too low to 9 too high for the others. The permittivities were far better than guessing, but also missed the bars that were set beforehand: the static one through a few crystals with soft modes, and the electronic one narrowly.", "cell": {"method": "Both lattices are from r²SCAN+rVV10 in VASP, and the electrode is strained to fit the film. This is the pair's smallest fit, whose faces needn't be those that would grow. The learned potential PET-MAD, with D3's dispersion, relaxed 32 placings and chose the endings and how the two lie. r²SCAN+rVV10 in our DFT code then relaxed the stack to 0.01 eV/Å, within any symmetry that it nearly had, and with the electrode's last 3 Å held where that potential left it. The DFT runs have no spin. It wasn't searched for unstable modes, and nothing tests whether the two would react.", "film": {"bulk_lattice_lengths_A": [5.956, 8.295, 5.778], "atoms": 90, "thickness_between_outer_atoms_A": 26.2, "plane_at_the_interface_before_relaxing": "2 O"}, "electrode": {"bulk_lattice_lengths_A": [3.294, 3.294, 3.294], "atoms": 30, "thickness_between_outer_atoms_A": 9.2, "plane_at_the_interface_before_relaxing": "6 Ta", "strain_in_the_plane": "+2.8% and +1.3%"}, "shortest_distance_across": "2.13 Å, from the electrode's Ta to the film's O"}, "definitions": "The permittivity is along the film's normal. For a film of thickness t, 1/C per area is t/(ε ε₀) plus this one interface's inverse capacitance, and a capacitor's other interface adds its own. t counts from where the film would begin if all its atoms had the density of its middle, and each Å by which that plane is moved into the film adds 11.29/ε m²/F. A negative value only means that the film acts thinner than t. The added oxide thickness is the same quantity in Å of SiO₂. The electrode's imperfect screening is included. A small part of that, the Fermi level's rise within its bands, was worked out from its levels outside the program. Here t counts from 1.10 Å above the electrode's highest atom. Our DFT code's own output counts t from the input's dielectric_boundary, midway between the two sides, and lacks that small part, so it prints another value.", "with_relaxed_ions": {"method": "r²SCAN+rVV10, with electrons drawn in by a charged sheet over the film. The ions relax in its field, at 0 K, with the film free along its normal and in shear but clamped in its plane. Constant forces cancel those that the first relaxation left.", "program": "our DFT code", "no_value": "The gate changed the filling of the film's own levels by more than our limit, which is 2% of the added carriers. That says nothing of a real stack's leakage, since this functional's gaps are too narrow and the levels may belong to the film's cut faces."}, "with_frozen_ions": {"method": "r²SCAN+rVV10, on 5×3 k-points with 0.15 eV of Gaussian smearing. A charged sheet over the film draws in 3×10¹² electrons per cm², and the values come from a straight line through the potential's change in the film. The ions are frozen.", "program": "Our DFT code (PAW, 500 eV)", "known_error": "The permittivity was 5% too high on average, against 36 measured crystals. This inverse capacitance wasn't compared with measurements. A k-mesh twice as fine moved it by up to 0.3 m²/F on ten electrodes. VASP repeated it within 0.5 on five of the six stacks that had a value in both codes.", "warnings": ["Some of these results are doubtful; see the notes after them."], "why_null": "The field in the film is too small, or of the wrong sign, to give a permittivity.", "errors_from_the_lines_bend_and_any_leak_alone": {"permittivity": 0.9, "inverse_capacitance_m2_per_F": 0.02}, "electronic_permittivity": null, "inverse_interface_capacitance_m2_per_F": null, "added_oxide_thickness_A": null, "notes_on_the_results": {"warnings": ["The gate stack's results may be far off because -1.0% of the carriers leaked into the film. Try fewer carriers or a smaller smearing width. If the film atoms closest to the channel are conducting, move dielectric_boundary past them.", "The gate stack's results may be inaccurate because the permittivity varies by 1.2% near the middle of the film. Use a thicker film of one material.", "The film's permittivity is -81, but a stable dielectric's is at least 1. Check that the film's structure is stable, and that none of its atoms are conducting."]}}, "bulk_crystal": {"method": "The dielectric response of the film's bulk crystal in r²SCAN+rVV10, along the film's normal, at 0 K and in a fixed cell", "program": "our DFT code", "known_error": "Against measurements, the electronic value was 5% too high on average (41 crystals). The static one was a median of 5% off (43), but up to 60% too high where a mode is soft, and over three times too high in rutile.", "warnings": ["Some of these results are doubtful; see the notes after them."], "pressure_at_this_lattice_GPa": 2.5, "static_permittivity": 25.0, "electronic_permittivity": 4.44, "notes_on_the_results": {"warnings": ["The static dielectric tensor may be off by 0.1% because a polar mode is soft. Rerun with .accuracy('high') and without any SCF tolerance, then compare the two tensors."]}}, "structure": {"about": "As relaxed above. The first 90 atoms are the film's.", "cell_in_the_plane_A": [[5.778, 0.0], [0.0, 8.295]], "symbols": "O O La O Lu Lu O La O O O O La O Lu Lu O La O O O O La O Lu Lu O La O O O O La O Lu Lu O La O O O O La O Lu Lu O La O O O O La O Lu Lu O La O O O O La O Lu Lu O La O O O O La O Lu Lu O La O O O O La O Lu Lu O La O O Ta Ta Ta Ta Ta Ta Ta Ta Ta Ta Ta Ta Ta Ta Ta Ta Ta Ta Ta Ta Ta Ta Ta Ta Ta Ta Ta Ta Ta Ta", "positions_A": "3.82 4.04 42.67; 3.82 0.17 42.67; 3.10 6.25 42.03; 0.74 2.11 42.19; 5.76 0.13 41.78; 5.76 4.08 41.78; 5.40 6.25 41.67; 2.98 2.11 41.68; 1.80 4.72 40.64; 1.80 7.79 40.64; 4.85 3.70 39.95; 4.85 0.51 39.95; 0.27 6.25 39.18; 2.32 2.11 39.19; 3.01 0.05 38.87; 3.01 4.16 38.87; 3.70 6.25 38.66; 5.84 2.11 38.49; 1.28 4.71 37.63; 1.28 7.80 37.63; 4.14 3.66 37.02; 4.14 0.55 37.02; 2.93 6.25 36.18; 0.82 2.11 36.12; 0.13 0.02 35.83; 0.13 4.19 35.83; 5.20 6.25 35.54; 3.11 2.11 35.53; 1.90 4.72 34.65; 1.90 7.79 34.65; 4.79 3.66 34.00; 4.80 0.55 34.00; 0.22 6.25 33.14; 2.33 2.11 33.13; 3.02 0.03 32.83; 3.02 4.18 32.83; 3.72 6.25 32.52; 5.83 2.11 32.52; 1.25 4.70 31.65; 1.25 7.81 31.65; 4.14 3.66 31.00; 4.14 0.55 31.00; 2.94 6.26 30.13; 0.83 2.11 30.12; 0.13 0.03 29.82; 0.13 4.18 29.82; 5.22 6.25 29.51; 3.10 2.11 29.52; 1.91 4.70 28.64; 1.91 7.81 28.64; 4.80 3.66 27.99; 4.80 0.55 27.99; 0.22 6.26 27.12; 2.33 2.11 27.11; 3.03 0.03 26.81; 3.03 4.18 26.82; 3.72 6.26 26.51; 5.83 2.11 26.50; 1.26 4.70 25.64; 1.26 7.81 25.63; 4.14 3.66 24.99; 4.14 0.56 24.98; 2.94 6.26 24.11; 0.83 2.11 24.08; 0.13 0.03 23.81; 0.13 4.19 23.82; 5.21 6.26 23.52; 3.11 2.11 23.49; 1.89 4.71 22.62; 1.88 7.79 22.60; 4.78 3.69 22.01; 4.78 0.54 21.99; 0.24 6.24 21.09; 2.39 2.11 21.05; 3.03 8.30 20.80; 3.04 4.21 20.80; 3.75 6.26 20.52; 5.85 2.13 20.57; 1.29 4.72 19.57; 1.30 7.75 19.55; 4.18 3.76 18.99; 4.12 0.41 18.94; 2.99 6.28 18.08; 0.72 2.09 18.33; 5.89 8.31 17.78; 5.91 4.16 17.73; 5.33 6.23 17.37; 2.96 2.14 17.76; 2.03 4.53 16.60; 1.93 8.13 16.45; 3.34 0.63 6.00; 2.37 2.01 8.15; 3.34 0.63 10.43; 2.39 1.98 12.68; 3.46 0.56 14.93; 4.30 3.39 6.00; 3.33 4.78 8.15; 4.29 3.40 10.45; 3.33 4.79 12.74; 4.42 3.32 14.86; 5.26 6.16 6.00; 4.30 7.54 8.15; 5.25 6.15 10.47; 4.31 7.53 12.72; 5.08 6.19 15.19; 0.45 0.63 6.00; 5.26 2.01 8.15; 0.45 0.62 10.43; 5.28 2.01 12.68; 0.56 0.69 14.88; 1.41 3.39 6.00; 0.44 4.78 8.15; 1.40 3.40 10.43; 0.42 4.80 12.74; 1.42 3.41 14.88; 2.38 6.16 6.00; 1.41 7.54 8.15; 2.36 6.15 10.46; 1.41 7.53 12.72; 2.35 6.19 14.99"}, "run_times": ["structure search with the learned potential PET-MAD and D3 (120 atoms): 169 s on 16 vCPUs (AMD EPYC).", "r²SCAN+rVV10 relaxation of the stack in our DFT code (120 atoms): 2,219 s on 16 vCPUs (AMD EPYC).", "r²SCAN+rVV10 gating of the stack with frozen ions in our DFT code (120 atoms): 772 s on 32 vCPUs (AMD EPYC).", "r²SCAN+rVV10 gating of the stack with relaxed ions in our DFT code (120 atoms): 4,354 s on 60 vCPUs (Intel Xeon).", "r²SCAN+rVV10 dielectric response of the bulk crystal in our DFT code (20 atoms): 229 s on 16 vCPUs (AMD EPYC)."]}